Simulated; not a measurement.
{"formula": "Na4AuPu3S8", "space_group": "C2/m", "property": "Bader charges", "method": {"name": "r²SCAN, with Bader's analysis of the density", "program": "our DFT code", "known_error": "In our tests on over 100 crystals, our DFT code's and VASP's mean charges of an element differed by 0.01 e in the median, and by about 0.3 e at most, in perchlorates, where our DFT code's match a calculation with all the electrons."}, "notes": ["Sites are numbered by element in the order of the structure's list, and are given only where an element's atoms differ by 0.05 e or more.", "A Bader charge is not an oxidation state: in a salt it's usually smaller, and in an alloy it also counts how the atoms share the space.", "Our own script averages the atoms' charges, and gives any maximum of the density on a bond between two like atoms of a non-metal or metalloid to those atoms.", "Electrons between the atoms, as in an electride, count as an atom's unless the density has a maximum there.", "The values leave out spin–orbit coupling.", "The remaining notes are on the crystal's structure and ground state.", "A partly filled 5f shell has several states in r²SCAN, and a calculation can end in one that is up to 0.1 eV per atom above the lowest, with another gap and another ranking of the magnetic orders.", "r²SCAN puts the filled 5f levels of plutonium too high and the empty ones too low, which can close a gap, and then makes its magnetic order unreliable.", "r²SCAN can give a metal moments that are too large, or that the real one lacks, and can choose the wrong order."], "caution": "The crystal's structure or ground state is in some doubt; see the notes after the results.", "values": {"mean_charges_e": {"Na": 0.86, "Au": 0.37, "Pu": 1.87, "S": -1.18}, "charges_of_unlike_sites_e": {"S1": -1.3, "S2": -1.26, "S3": -1.08}, "mean_basin_volumes_Å3": {"Na": 9.6, "Au": 21.6, "Pu": 19.9, "S": 31.4}}, "structure": {"cell": {"a": 14.239, "b": 7.827, "c": 7.988, "beta": 123.65}, "sites": [["Na", "2a", 0, 0, 0], ["Na", "2b", 0, 0.5, 0], ["Na", "4e", 0.25, 0.25, 0], ["Au", "2c", 0, 0, 0.5], ["Pu", "2d", 0, 0.5, 0.5], ["Pu", "4f", 0.25, 0.25, 0.5], ["S", "4i", 0.2623, 0, 0.2699], ["S", "4i", 0.2743, 0, 0.7574], ["S", "8j", 0.013, 0.2291, 0.2898]], "relaxed_in": "r²SCAN", "starting_structure": "a calculated one from the Alexandria database"}, "ground_state": {"method": "r²SCAN", "program": "our DFT code", "energy_above_hull_meV_per_atom": 65, "magnetic_order": "ferromagnetic", "kind_of_order_is_decided_in_this_method": false}, "notes_on_the_results": {"notes": ["The remaining notes are on the crystal's structure and ground state.", "The ground state's moments on plutonium are the spins alone, without the orbital moments that spin–orbit coupling brings. The real moments on plutonium, and their order, may be quite different, or they may vanish.", "The magnetic order is undecided, since the lowest states are too close to rank with confidence.", "Spin–orbit coupling takes the ground state's density of states at the Fermi level from 0.35 to 0.47 per eV per atom."]}, "run_times": {"this_property": ["Our DFT code, r²SCAN single point with Bader charges (16 atoms, 576 k-points, spin-polarised): 13 min on 32 vCPUs (Intel Xeon)."]}}